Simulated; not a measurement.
{"subject": "rutile GeO₂ with Sn on 6.25% of the Ge sites (2.2×10²¹ cm⁻³)", "series": ["Dopants on 6.25% of the Ge sites of rutile GeO₂ (2.2×10²¹ cm⁻³)", "Sn on Ge in rutile GeO₂"], "host": {"name": "rutile GeO₂", "space_group": "P4_2/mnm", "conventional_vectors_ang": {"a": [4.412, 0.0, 0.0], "b": [0.0, 4.412, 0.0], "c": [0.0, 0.0, 2.87]}, "about": "Its lattice was relaxed beforehand in our DFT code, with r²SCAN.", "conduction_edge_at": "Γ", "valence_edge_at": "Γ"}, "cell": {"about": "One neutral dopant in a periodic cell with the undoped lattice, so the dopants form an ordered array, all of them substitutional, with no pairs, clusters or compensating defects. It doesn't show whether so much can be dissolved, or how much of it would be active in a real sample. In particular, one neutral dopant can't form a negative DX centre by taking another's electron.", "formula": "Ge15O32Sn", "nearest_dopants_apart_ang": 8.5, "vectors_ang": [[4.412, 4.412, 5.74], [-4.412, 4.412, -5.74], [-4.412, 4.412, 5.74]]}, "structure": {"method": "r²SCAN in VASP 6.6.1 (our patched build), on a k-mesh of 3×3×3, through Γ, with our own optimiser. PBEsol first relaxed 6 starts with no symmetry in a cell of 72 atoms: the dopant on its site, with its neighbours moved out or in, with a bond broken in either of two ways, and shaken. r²SCAN then relaxed the lowest few there, each with the symmetry that it nearly had, and the best once more with no symmetry and a bond stretched. The lowest, and up to three others that might be lower at this concentration, were then relaxed in this cell. A form with less symmetry is taken only if it's lower by about 0.03 eV. In r²SCAN, a dopant whose valence differs from the replaced atom's began with a moment, and unless one is given lost it, or was lower without it. A hybrid's own relaxation, which wasn't run, might trap a carrier that this leaves free.", "site": "Ge site, beside 6 O", "point_group": "mmm", "keeps_the_site's_symmetry": true, "dopant's_move_ang": 0.0, "bonds_ang": ["O 1.997", "O 1.997", "O 1.997", "O 1.997", "O 2.010", "O 2.010"], "the_replaced_atom's_bonds_ang": ["O 1.878", "O 1.878", "O 1.878", "O 1.878", "O 1.908", "O 1.908"], "atoms_near_the_dopant_ang": ["Sn 0.000 0.000 0.000", "O -0.891 0.891 1.549", "O -0.891 0.891 -1.549", "O 0.891 -0.891 1.549", "O 0.891 -0.891 -1.549", "O 1.422 1.422 0.000", "O -1.422 -1.422 0.000", "Ge 0.000 0.000 -2.911", "Ge 0.000 0.000 2.911", "O -3.036 1.330 0.000", "O -1.330 3.036 0.000", "O 3.036 -1.330 0.000", "O 1.330 -3.036 0.000", "O 1.350 1.350 -2.862", "O -1.350 -1.350 2.862", "O 1.350 1.350 2.862", "O -1.350 -1.350 -2.862", "Ge -2.215 2.215 1.448", "Ge 2.215 -2.215 1.448", "Ge 2.215 -2.215 -1.448", "Ge -2.215 2.215 -1.448", "Ge 2.239 2.239 1.441", "Ge 2.239 2.239 -1.441", "Ge -2.239 -2.239 1.441", "Ge -2.239 -2.239 -1.441", "O 0.870 3.568 1.434", "O 3.568 0.870 1.434", "O 0.870 3.568 -1.434", "O 3.568 0.870 -1.434", "O -3.568 -0.870 1.434", "O -0.870 -3.568 1.434", "O -3.568 -0.870 -1.434", "O -0.870 -3.568 -1.434"]}, "lattice_strain": {"method": "r²SCAN in VASP 6.6.1 (our patched build): the doped cell's stress, less the undoped cell's and corrected for the plane waves' cutoff and the forces left on its atoms, over the host's stiffness. This is the strain that would free the cell, to first order, averaged over the dopant's orientations. It includes the free carriers' own effect. The bands below are at the undoped lattice, and the gap's further change is the undoped host's under this strain, in r²SCAN.", "known_error": "Against measured lattices, for 17 dopants in Si, Ge, diamond, GaAs, GaSb and two oxides, the median error in the strain over the dopants' density was 0.25 Å³, or 9%, with every sign right, which passed our check. In those oxides, Nb's in SrTiO₃ was 1% too large, and Sn's in In₂O₃ 37% too small. It has no layered host.", "mean_linear_strain_percent": 0.624, "by_axis_percent": {"across c": 0.553, "along c": 0.767}, "linear_strain_over_the_dopants'_density_ang3": 2.79, "gap's_further_change_eV": -0.267}, "bands": {"method": "Each method is a self-consistent run in VASP 6.6.1 (our patched build) on the structure above, with a Gaussian smearing of 0.08 eV and no spin–orbit coupling. Our own script unfolds its orbitals by projecting them on the host's Bloch states. A doped cell's band edge is where most of the weight of the host's edge state has gone, so the dopant's own states may lie in the gap beyond it. Where the dopant splits degenerate states, an edge or valley is the mean of those that fold onto one k-point of the cell. Changes are from the same cell with no dopant, and an edge's own shift is against the mean potential at the cores of the host's atoms beyond the dopant's neighbours. A share on an atom is that of the weight within all the atoms' spheres. Carriers count as free where over half of their orbital (or 35%, if that gives a whole number of them) lies on the host's few states nearest the edge, or nearly all on its nearest dozen, and the edge itself holds some. Two filled orbitals that share one such state evenly count as one. The plane waves reach 430 eV, with the PAW files Ge_d_GW, O_GW and Sn_d. The array folds host states near the conduction edge onto each other, and the dopant's self-consistent potential mixes them. The scattering potential is the root-mean-square matrix element between those that first become nearly level, about 1.89 eV from the edge and 0.90 Å⁻¹ apart, times the cell's volume. Where a second band is nearly level at the same wavevector, the mean includes the element with it too, which may be zero by symmetry. In the Born approximation the rate of scattering between them goes as its square. It isn't a mobility, and says nothing of scattering between other states. It's left out where the dopant mixes them strongly with further levels.", "known_error": "For 11 isovalent dopants in tetrahedral hosts and In₂O₃, HSE06's change of gap, with the lattice free, always had the measured sign, and a median error of 0.02 eV, or 18% (15 to 34% in the meta-GGAs). It missed our check on the differences between one host's dopants. In our tests on F in ZnO and Al in Si, a cutoff of 620 eV with finer grids moved the meta-GGAs' change of gap, Fermi level and mass by at most 1%. For Al in 54 atoms of Si, a finer k-mesh moved HSE06's by 3%, 1% and under 1%. The array's shape matters. For 147 dopants in two shapes of cell, scaled to one concentration, r²SCAN's change of gap differed by a median of 0.012 eV (28% of it), and for one in ten by over 0.04 eV, or more than its own size.", "HSE06, a screened hybrid": {"k_mesh": "2×2×2, shifted off Γ", "spin": "It was run without spin.", "outcome": "It gives no free carriers.", "undoped_gap_eV": 3.719, "gap_change_eV": 0.142, "conduction_edge": {"shift_eV": 0.118, "weight_kept_percent": 99, "on_the_dopant_percent": 3.2}, "valence_edge": {"shift_eV": -0.024, "weight_kept_percent": 99, "on_the_dopant_percent": 0.0}, "gap_between_the_cell's_filled_and_empty_bands_at_the_k_points_run_eV": 3.861, "conduction_band_at_the_level_that_one_electron_for_each_dopant_would_reach": {"slope_over_the_undoped_band's": 1.0, "with_only_the_seven_nearest_put_down_to_the_array": 1.0, "with_the_array's_own_slowing": 0.99, "weight_kept_percent": 98, "on_the_dopant_percent": 2.5, "mostly_in_its_shell": "s", "on_the_replaced_atom_when_undoped_percent": 3.4}}, "r²SCAN, a meta-GGA": {"k_mesh": "6×6×6, shifted off Γ", "spin": "It was run without spin.", "outcome": "It gives no free carriers.", "undoped_gap_eV": 2.453, "gap_change_eV": 0.145, "conduction_edge": {"shift_eV": 0.122, "weight_kept_percent": 99, "on_the_dopant_percent": 3.0}, "valence_edge": {"shift_eV": -0.023, "weight_kept_percent": 99, "on_the_dopant_percent": 0.0}, "gap_between_the_cell's_filled_and_empty_bands_at_the_k_points_run_eV": 2.598, "conduction_band_at_the_level_that_one_electron_for_each_dopant_would_reach": {"slope_over_the_undoped_band's": 1.0, "with_only_the_seven_nearest_put_down_to_the_array": 1.0, "with_the_array's_own_slowing": 0.99, "weight_kept_percent": 98, "on_the_dopant_percent": 2.2, "mostly_in_its_shell": "s", "on_the_replaced_atom_when_undoped_percent": 3.3}, "scattering_potential_for_electrons_eV_ang3": 2.0}, "TASK, a meta-GGA made for band gaps": {"k_mesh": "6×6×6, shifted off Γ", "spin": "It was run without spin.", "outcome": "It gives no free carriers.", "undoped_gap_eV": 3.378, "gap_change_eV": 0.146, "conduction_edge": {"shift_eV": 0.115, "weight_kept_percent": 99, "on_the_dopant_percent": 2.9}, "valence_edge": {"shift_eV": -0.032, "weight_kept_percent": 99, "on_the_dopant_percent": 0.0}, "gap_between_the_cell's_filled_and_empty_bands_at_the_k_points_run_eV": 3.525, "conduction_band_at_the_level_that_one_electron_for_each_dopant_would_reach": {"slope_over_the_undoped_band's": 1.0, "with_only_the_seven_nearest_put_down_to_the_array": 1.0, "with_the_array's_own_slowing": 0.99, "weight_kept_percent": 98, "on_the_dopant_percent": 2.3, "mostly_in_its_shell": "s", "on_the_replaced_atom_when_undoped_percent": 3.5}}, "LAK, a meta-GGA made for gaps and bonding": {"k_mesh": "6×6×6, shifted off Γ", "spin": "It was run without spin.", "outcome": "It gives no free carriers.", "undoped_gap_eV": 2.866, "gap_change_eV": 0.155, "conduction_edge": {"shift_eV": 0.13, "weight_kept_percent": 98, "on_the_dopant_percent": 3.1}, "valence_edge": {"shift_eV": -0.025, "weight_kept_percent": 99, "on_the_dopant_percent": 0.0}, "gap_between_the_cell's_filled_and_empty_bands_at_the_k_points_run_eV": 3.021, "conduction_band_at_the_level_that_one_electron_for_each_dopant_would_reach": {"slope_over_the_undoped_band's": 1.0, "with_only_the_seven_nearest_put_down_to_the_array": 1.0, "with_the_array's_own_slowing": 0.99, "weight_kept_percent": 98, "on_the_dopant_percent": 2.2, "mostly_in_its_shell": "s", "on_the_replaced_atom_when_undoped_percent": 3.4}, "scattering_potential_for_electrons_eV_ang3": 3.0}, "agreement": "The methods agree on the number of free carriers. At the undoped lattice the gap widens in HSE06, r²SCAN, TASK and LAK."}, "run_times": ["PBEsol relaxation of a doped cell in VASP, 6 runs (72 atoms): 271 to 499 s each on 8 vCPUs (AMD EPYC).", "r²SCAN relaxation of a doped cell in VASP, 2 runs (72 atoms): 954 to 2,861 s each on 32 vCPUs (AMD EPYC).", "r²SCAN relaxation of a doped cell in VASP (48 atoms): 990 s on 16 vCPUs (AMD EPYC).", "r²SCAN stress of the doped cell in VASP (48 atoms): 1,217 s on 32 vCPUs (AMD EPYC).", "r²SCAN stress of the undoped cell in VASP (48 atoms): 935 s on 32 vCPUs (AMD EPYC).", "r²SCAN bands of the doped cell in VASP (48 atoms): 552 s on 32 vCPUs (AMD EPYC).", "r²SCAN bands of the undoped cell in VASP (48 atoms): 653 s on 32 vCPUs (AMD EPYC).", "TASK bands of the doped cell in VASP (48 atoms): 873 s on 32 vCPUs (AMD EPYC).", "TASK bands of the undoped cell in VASP (48 atoms): 643 s on 32 vCPUs (AMD EPYC).", "LAK bands of the doped cell in VASP (48 atoms): 748 s on 32 vCPUs (Intel Xeon).", "LAK bands of the undoped cell in VASP (48 atoms): 522 s on 32 vCPUs (AMD EPYC).", "HSE06 bands of the doped cell in VASP (48 atoms): 1,817 s on 32 vCPUs (AMD EPYC).", "HSE06 bands of the undoped cell in VASP (48 atoms): 1,216 s on 32 vCPUs (AMD EPYC)."]}